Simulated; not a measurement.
{"formula": "MgSnP2", "space_group": "I-42d", "property": "pair of antisites", "of": {"defect": "Mg and Sn on each other's sites", "charge": 0}, "method": {"name": "r²SCAN supercell, relaxed in a fixed cell", "program": "dft", "known_error": "It wasn't checked against measurement; in our tests larger cells changed it by up to 0.52 eV, and may change it by more where the two atoms aren't neighbours or leave their sites."}, "notes": ["Two nearby atoms of unlike elements, from among Mg and Sn, were exchanged in a supercell of 64 atoms that repeats every 11.8 Å, and all atoms were relaxed in the fixed cell.", "Only the neutral defect was calculated, though in a crystal with a gap a charged one may cost less.", "The values leave out spin–orbit coupling.", "The remaining notes are on the crystal's structure and ground state.", "The gap in r²SCAN is typically 20 to 30% too narrow, by our tests."], "structure": {"cell": {"a": 5.901, "c": 11.496}, "sites": [["Mg", "4a", 0, 0, 0], ["Sn", "4b", 0, 0, 0.5], ["P", "8d", 0.2537, 0.25, 0.125]], "relaxed_in": "r²SCAN", "starting_structure": "a calculated one from the Materials Project"}, "values": {"energy_to_exchange_two_nearby_atoms_eV": 0.94}, "ground_state": {"method": "r²SCAN", "program": "dft", "energy_above_hull_meV_per_atom": 0, "magnetic_order": "none"}, "notes_on_the_results": {"notes": ["The cheapest pair is Mg–Sn (4.17 Å), whose exchange takes 0.94 eV.", "The mean distance to the atoms that were nearest to each site goes from 2.55 to 2.55 Å with Sn on Mg's site (4 P) and from 2.52 to 2.52 Å with Mg on Sn's site (4 P).", "The crystal's gap in r²SCAN is 1.76 eV, and the swap leaves no level deep in it, and no free electrons or holes.", "A learned potential (PET-OMat) gave DFT its first guesses, and found no other low minimum by pushing the atoms around this pair, leaving aside any in which it goes back. Also relaxed: Mg–Sn (4.12 Å), 0.02 eV higher."]}, "run_times": {"this_property": ["The learned potential PET-OMat, relaxations of a supercell with an antisite pair (64 atoms, 2 defect positions): 21 s on 16 vCPUs (Intel Xeon).", "r²SCAN relaxation in a fixed cell, 3 runs (64 atoms, 9 k-points, 4 steps): 40 to 50 s each on 16 vCPUs (AMD EPYC), summing to 2.2 min.", "r²SCAN single point, 6 runs (64 atoms): from 46 s (16 k-points) to 67 s (9 k-points, spin-polarised) on 16 vCPUs (AMD EPYC), summing to 5.5 min.", "r²SCAN single point, 2 runs (8 atoms): 9 s (72 k-points) and 10 s (128 k-points) on 4 vCPUs (AMD EPYC).", "Together these used 2.2 vCPU-hours.", "Its runs, timed or not, include those on the perfect crystal."]}}